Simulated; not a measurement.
{"formula": "CsCaAs", "space_group": "P4/nmm", "property": "refractive index and optical absorption", "method": {"name": "r²SCAN+rVV10 by independent particles, moved to HSE06's gap, without excitons, local fields, phonons or spin–orbit coupling", "program": "dft", "known_error": "In our tests on 54 crystals with direct gaps over 1.2 eV, it missed the refractive index measured below the gap by 3% on average, while Abbe numbers were about a quarter too high, and absorption near the edge was often only half the measured."}, "notes": ["The onsets share the error of HSE06's gap. In our tests on 150 semiconductors to which it gave 1 to 4 eV, HSE06 missed the measured gap by 0.3 eV on average, and was up to about 1 eV too narrow in ionic ones.", "The remaining notes are on the crystal's structure and ground state.", "The gap in r²SCAN+rVV10 is typically 20 to 30% too narrow, by our tests."], "values": {"refractive_index_at_long_wavelengths": 2.38, "electronic_permittivity": 5.65, "refractive_index_at_589_nm": 2.66, "refractive_index_at_589_nm_by_polarisation": {"across c": 2.65, "along c": 2.68}, "birefringence_at_long_wavelengths": 0.018, "birefringence_at_589_nm": 0.031, "abbe_number": null, "onset_of_direct_absorption_at_1_per_μm_eV": 2.55, "onset_above_band_gap_eV": 0.26, "onset_of_direct_absorption_at_10_per_μm_eV": 2.91, "direct_absorption_at_589_nm_per_μm": 0, "efficiency_of_an_ideal_solar_cell_0.5_μm_thick_by_direct_absorption_percent": 9.9}, "structure": {"origin_choice": 2, "cell": {"a": 5.147, "c": 8.211}, "sites": [["Cs", "2c", 0.25, 0.25, 0.374], ["Ca", "2a", 0.75, 0.25, 0], ["As", "2c", 0.25, 0.25, 0.822]], "relaxed_in": "r²SCAN+rVV10", "starting_structure": "a calculated one, made by putting other elements into a structure from the Materials Project or the Crystallography Open Database and relaxing it with the learned potential PET-OMat"}, "ground_state": {"method": "r²SCAN+rVV10", "program": "dft", "energy_above_hull_meV_per_atom": 0, "magnetic_order": "none"}, "notes_on_the_results": {"notes": ["Every transition is moved up by 0.43 eV, which makes the least direct gap 2.52 eV, as in HSE06. The band gap in HSE06 is 2.29 eV, and without phonons nothing is absorbed between the two.", "The transition across r²SCAN+rVV10's least direct gap, at Γ, is allowed: its Kane energy 2|p|²/m is 1.28 eV, as a mean over polarisations (1.9 across c and 0.00 along c). That is summed over the 2 transitions within about 0.03 eV of the lowest.", "Some polarisation reaches 1 per μm at 2.53 eV, and at 2.86 eV all of them do, a spread of 0.33 eV. By axis, it is first reached at 2.53 eV across c and 2.86 eV along c.", "Up to 10 eV, the mean ε₂, smoothed by 0.1 eV, has peaks of 10 at 4.6 eV, 2.1 at 8.3 eV and 1.8 at 9.1 eV.", "The mean index rises by 0.3687 from 656 to 486 nm, for an Abbe number of 4.5, which doesn't count, since the crystal absorbs at or near those wavelengths.", "Sunlight (AM1.5G) offers 9.1 mA/cm² above the band gap of 2.29 eV, of which a film 500 nm thick on a mirror, with no reflection at its front, absorbs 5.5 by direct transitions. With only the radiative loss of a perfect absorber with that gap, a film's efficiency would be 9.9%."]}, "run_times": {"this_property": ["HSE06 single point with band energies (6 atoms, 75 k-points, bands at 8 k-points): 23 s on 16 vCPUs (Intel Xeon).", "r²SCAN+rVV10 single point with independent-particle optics (6 atoms, 72 k-points, 82 bands, k·p interpolation between the k-points): 40 s on 4 vCPUs (Intel Xeon).", "r²SCAN+rVV10 single point with independent-particle optics (6 atoms, 72 k-points, 1 k-point for the optics, 23 empty bands): 22 s on 4 vCPUs (Intel Xeon).", "Together these used 10 vCPU-minutes."]}}